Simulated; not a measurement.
{"film": "amorphous Ga–Zn oxide (Ga:Zn = 1:1)", "atoms_in_a_cell": {"Ga": 36, "Zn": 36, "O": 90}, "method": "Plane-wave PAW calculations in our DFT code, on periodic amorphous cells of about 72 metal atoms, which a learned potential quenched and r²SCAN relaxed. The other methods are single points there, and the nuclei are at rest. DD-PBE0 has 1/ε∞ of exact exchange, and HISS is a double range-separated hybrid. DD-RSH-CAM has Thomas and Fermi's range here, counting the d shells, which isn't fitted to ε(q) as the published method's is. In the gaps that share is 0.306 and that range 1.29 Å⁻¹, while for ε∞ DD-PBE0's share is 1.11 over r²SCAN's ε∞ of the cell. The structures are from the one k-point (¼, ¼, ¼), and the levels and masses from a 2×2×2 mesh that includes Γ. Permittivities are by perturbation theory, with the field on a shifted 2×2×2 mesh. The middle of the smooth cutoff is at 540 eV, or 510 in the hybrids and 570 in TASK, and the ageing's trials were at 330.", "film's_making": "The film is modelled by 8 cubic, periodic and stoichiometric cells of 162 atoms, with no surface and no hydrogen of their own. A learned potential cooled each from a melt, at 10 K/ps from 1,900 to 700 K, at no pressure. r²SCAN relaxed the cells to zero pressure, though a cube keeps a shear stress of about 1 GPa, and aged them: it put a vacancy (neutral, and +2) or a proton at each O, or a hydride beside each metal atom, relaxed, undid that and relaxed again, and kept any form that was over 0.04 eV lower with no O–O or metal–metal bond. A wider search can still find lower ones. A sputtered or ALD film isn't made so, and its structure may differ.", "definitions": "The gap is from the highest filled level to the lowest empty one. The former is a localised tail state, so it isn't a Tauc gap. An edge's zero is the electrostatic potential within 0.5 Å of the O nuclei, less the free atom's, as a mean. It depends on the PAW datasets, so only changes between films in one method mean anything. Those aren't band offsets, since the zero moves with O's neighbours, as a core level does. The mass is the mean of three at the conduction band's minimum, with no carriers. The ions' part is harmonic and at fixed strain, and one soft mode can raise it greatly, so a film's is its cells' median. A metal atom is bonded to each O within 2.65 Å for In, 2.4 for Ga and 2.5 for Zn. The number of atoms that a state is spread over is the inverse of the sum of their shares' squares. Bragg strength is the mean of the three largest |⟨exp(ik·r)⟩|², and crystal-like atoms are counted by Steinhardt's q₆, each for the more ordered of the cations and the anions. A cell that passed 0.35 or 25% was dropped.", "known_errors": "In one cell of InGaZnO₄, Γ alone gave gaps within 0.05 eV (1.1%) of this mesh's in r²SCAN, TASK, HSE06, PBE0, DD-RSH-CAM and G₀W₀, and finer meshes raised r²SCAN's ε∞ by 0.4%. G₀W₀'s gap there, at Γ, was 21% wider from HSE06 than from r²SCAN. Before any ageing, eight cells of InGaZnO₄ that were three times as large had mean gaps at Γ 11 ± 4% narrower in r²SCAN and 7 ± 2% in HSE06 than eight of this size (with standard errors). So the gap isn't converged in size, probably since a larger cell holds a deeper tail state. In r²SCAN those cells were 1.3 ± 0.8% denser, and their mean bonds 0.1 to 0.2% longer. For ten cells drawn at random across the films, r²SCAN in VASP (at 600 eV, with its own PAW datasets) gave gaps at Γ 1.2 to 2.7% narrower than our DFT code's, and pressures of 0.8 to 1.1 GPa, which our DFT code's stiffnesses turn into 0.8 to 1.2% more volume. With harder datasets, at 750 eV and Γ alone, one of them had −0.6 GPa.", "lab_check": "Against measured films, r²SCAN's densities of InGaZnO₄, In₂O₃ and Ga₂O₃ were 2.3% off and the peaks of six bond lengths 0.9% (root mean squares), within our bars of 5 and 2%. Ten measured gaps, of eight compositions from In:Ga:Zn 1:0:1 to Ga₂O₃, were compared with the nearest of ours. On average HSE06's were 21% too narrow, which misses our bar of 15%, r²SCAN's 56%, TASK's 25% and those of G₀W₀ on r²SCAN 6%, while HISS's were 8% too wide, DD-PBE0's 9% and DD-RSH-CAM's 34%. A measured gap is an extrapolated onset, which leaves out the tail states that set these. HSE06's changes with composition were off by 18% of the measured changes (0.14 eV), within our bar of 50%. With no bar set, for InGaZnO₄ and Ga₂O₃ the root of DD-PBE0's ε∞ was 3 to 5% under the refractive index at 620 to 980 nm, and that ε∞ with the ions' part was 1 and 10% over the static permittivity. The masses and edges weren't checked.", "cell": 5, "structure_in_r²SCAN": {"cube's_side_Å": 12.6973, "positions_Å": ["Ga 3.708 0.567 9.520", "Ga 1.446 10.988 5.009", "Ga 9.711 5.803 11.010", "Ga 0.620 3.558 5.778", "Ga 3.379 10.758 7.529", "Ga 11.687 7.619 8.543", "Ga 4.767 3.022 11.026", "Ga 8.743 9.440 8.209", "Ga 5.482 7.498 9.868", "Ga 11.469 9.749 6.507", "Ga 11.310 1.440 1.597", "Ga 3.893 6.430 5.924", "Ga 2.363 7.734 8.330", "Ga 6.300 12.247 12.293", "Ga 0.968 0.033 11.178", "Ga 11.110 11.489 12.655", "Ga 8.174 9.862 5.072", "Ga 3.595 0.447 3.833", "Ga 11.774 6.714 3.354", "Ga 3.338 11.010 12.140", "Ga 8.969 7.646 2.636", "Ga 11.536 3.393 11.742", "Ga 6.925 9.848 2.112", "Ga 1.712 3.223 11.485", "Ga 6.950 5.165 2.570", "Ga 9.696 3.265 9.299", "Ga 2.028 5.793 3.621", "Ga 1.838 8.825 2.880", "Ga 0.234 11.963 7.900", "Ga 5.372 4.920 8.271", "Ga 7.389 2.380 3.638", "Ga 5.795 8.870 7.110", "Ga 8.473 12.640 1.521", "Ga 10.389 2.468 4.156", "Ga 8.308 12.386 6.881", "Ga 0.586 5.506 0.963", "Zn 2.286 1.120 6.600", "Zn 5.586 10.806 9.859", "Zn 9.792 7.510 5.845", "Zn 0.473 2.250 8.937", "Zn 7.007 1.166 9.416", "Zn 1.260 11.704 1.686", "Zn 2.780 5.838 10.363", "Zn 4.701 7.393 2.640", "Zn 0.462 1.008 3.891", "Zn 8.655 11.425 10.232", "Zn 9.573 8.713 11.746", "Zn 6.729 2.507 0.452", "Zn 4.454 10.129 4.299", "Zn 10.526 4.893 6.416", "Zn 0.054 5.016 9.031", "Zn 12.683 7.437 11.104", "Zn 8.029 2.749 6.624", "Zn 5.640 0.785 6.219", "Zn 10.949 1.744 6.882", "Zn 8.055 5.535 8.117", "Zn 7.219 6.608 5.382", "Zn 12.035 8.778 1.223", "Zn 11.173 10.583 9.793", "Zn 2.800 3.649 8.321", "Zn 3.696 1.087 0.805", "Zn 9.522 1.139 11.530", "Zn 1.312 9.846 10.098", "Zn 2.580 7.841 12.673", "Zn 10.692 11.944 4.864", "Zn 0.376 6.690 6.146", "Zn 10.066 4.638 1.569", "Zn 6.730 12.108 3.913", "Zn 5.650 3.974 5.570", "Zn 7.067 7.255 0.117", "Zn 1.843 2.844 2.241", "Zn 4.860 5.592 12.560", "O 9.946 10.200 5.474", "O 9.178 9.520 10.034", "O 12.236 8.970 9.914", "O 1.458 2.084 5.126", "O 5.455 1.051 0.143", "O 8.738 2.936 4.778", "O 7.194 11.517 5.710", "O 10.337 12.437 1.379", "O 8.868 4.838 9.702", "O 0.409 4.048 12.512", "O 10.887 9.679 12.671", "O 7.610 9.007 6.762", "O 7.994 10.615 3.385", "O 11.415 10.977 7.889", "O 7.257 11.305 0.932", "O 12.380 10.935 5.304", "O 5.880 3.956 12.099", "O 1.129 6.900 9.461", "O 0.715 1.792 10.822", "O 11.475 3.294 5.466", "O 2.357 7.101 6.634", "O 2.988 5.987 12.245", "O 11.233 0.817 3.833", "O 8.690 5.825 2.332", "O 3.111 8.132 1.796", "O 8.727 7.062 11.843", "O 10.248 4.588 12.301", "O 5.869 9.104 8.974", "O 5.106 10.854 11.765", "O 1.881 4.751 2.111", "O 2.806 12.450 10.943", "O 0.961 3.685 7.580", "O 0.486 11.658 9.735", "O 5.583 9.073 3.109", "O 2.342 9.525 11.705", "O 5.186 1.578 9.967", "O 3.872 0.551 5.684", "O 7.137 1.081 7.418", "O 6.058 2.214 4.894", "O 11.196 6.562 10.194", "O 11.249 6.498 5.064", "O 2.625 1.619 8.455", "O 0.603 9.931 2.118", "O 1.112 5.141 5.056", "O 10.336 2.848 2.353", "O 4.184 4.739 6.773", "O 10.151 8.399 7.608", "O 6.432 5.231 4.318", "O 11.825 5.378 2.106", "O 3.389 1.794 2.604", "O 8.789 1.803 9.895", "O 9.776 3.203 7.478", "O 1.651 4.261 9.986", "O 10.343 11.978 11.027", "O 11.068 1.807 12.471", "O 6.442 6.279 8.877", "O 8.537 11.270 8.277", "O 11.802 5.906 7.613", "O 0.440 1.528 1.966", "O 12.576 1.021 7.569", "O 3.274 2.626 12.114", "O 4.887 11.876 3.522", "O 5.518 7.267 6.244", "O 4.292 4.160 9.559", "O 3.696 6.348 4.086", "O 11.482 3.427 9.867", "O 7.072 3.384 2.146", "O 1.839 11.657 6.830", "O 8.793 5.930 6.434", "O 8.063 1.030 0.078", "O 5.561 7.300 11.648", "O 7.924 8.495 1.369", "O 12.655 8.431 7.029", "O 7.878 0.708 3.063", "O 9.765 0.456 6.129", "O 8.403 7.985 4.414", "O 4.553 9.995 6.344", "O 10.762 8.009 2.520", "O 0.458 7.245 0.248", "O 1.835 12.293 3.742", "O 4.422 11.832 8.603", "O 6.743 4.041 7.348", "O 2.525 9.535 8.598", "O 3.853 6.943 9.152", "O 6.956 12.157 10.514", "O 0.881 7.272 3.369", "O 5.860 6.224 1.511", "O 2.981 11.974 0.939", "O 0.183 11.992 12.662", "O 2.520 9.643 4.401"], "greatest_shear_stress_from_being_held_cubic_GPa": 0.8}, "network_in_r²SCAN": {"percent_of_atoms_by_their_number_of_bonds": {"Ga": {"4": 86, "5": 14}, "Zn": {"3": 8, "4": 72, "5": 17, "6": 3}, "O": {"3": 69, "4": 31}}, "bonds'_quartiles_Å": {"Ga–O": [1.832, 1.852, 1.884], "Zn–O": [1.938, 1.975, 2.041]}, "percent_of_linked_polyhedra_that_share": {"a corner": 91, "an edge": 9, "a face": 0}, "radius_of_a_cell's_widest_void_to_the_nuclei_Å": 2.7, "Bragg_strength": 0.21, "percent_of_crystal-like_atoms": 0, "mean_Bader_charges_e": {"Ga": 1.95, "Zn": 1.32, "O": -1.31}}, "edge_states_in_HSE06": {"highest_filled": {"atoms_that_it_is_spread_over": 13, "percent_on": {"Ga": 2, "Zn": 19, "O": 79}}, "lowest_empty": {"atoms_that_it_is_spread_over": 153, "percent_on": {"Ga": 23, "Zn": 27, "O": 50}}}, "warnings_on_these_values": ["permittivities: soft_polar_mode"], "values": {"gap, in eV": {"r²SCAN": 1.92, "TASK": 3.03, "HSE06": 3.17, "HISS": 4.1, "DD-PBE0": 4.44, "DD-RSH-CAM": 5.28, "G₀W₀ on r²SCAN": 3.86}, "valence edge against a reference at the O atoms, in eV": {"r²SCAN": -10.14, "TASK": -10.62, "HSE06": -11.04, "HISS": -12.05, "DD-PBE0": -11.87, "DD-RSH-CAM": -12.72}, "conduction edge against a reference at the O atoms, in eV": {"r²SCAN": -8.22, "TASK": -7.59, "HSE06": -7.87, "HISS": -7.95, "DD-PBE0": -7.43, "DD-RSH-CAM": -7.44}, "electron's effective mass, in m₀": {"r²SCAN": 0.275, "TASK": 0.332, "HSE06": 0.299}, "optical permittivity ε∞": {"r²SCAN": 3.63, "DD-PBE0": 3.24}, "ions' part of the static permittivity": {"r²SCAN": 8.0}, "density, in g/cm³": {"r²SCAN": 5.11}, "mean Ga–O bond, in Å": {"r²SCAN": 1.871}, "mean Zn–O bond, in Å": {"r²SCAN": 2.008}, "mean number of bonds of Ga": {"r²SCAN": 4.14}, "mean number of bonds of Zn": {"r²SCAN": 4.14}, "mean number of bonds of O": {"r²SCAN": 3.31}}, "ageing_in_r²SCAN": {"trials": 459, "of_which_lowered_the_cell": 1, "lower_forms_taken": 1, "each_cell's_fall_in_energy_eV": [0.16], "like_trials_afterwards_at_random_sites": 24, "falls_of_over_0.04_eV_in_those": []}, "note_on_the_runs": "A run of the ageing, or of its test, holds dozens to hundreds of relaxations, of which only the longest gives the steps and atoms below. A figure in a warning there is one run's.", "run_times": ["anneals by molecular dynamics, and relaxations with a learned potential, and not DFT, 7 runs (162 atoms): 119 to 1,100 s each on one shared H100.", "r²SCAN relaxation of the atoms and the volume, in our DFT code (162 atoms): 37 s on 16 vCPUs (AMD EPYC).", "r²SCAN relaxations that age the cell, in our DFT code, 2 runs (161 to 163 atoms): 61 to 1,210 s each on one H200.", "r²SCAN relaxation of the atoms and the volume, in our DFT code (162 atoms): 8 s on one H200.", "permittivities by perturbation theory, in r²SCAN and then DD-PBE0, in our DFT code (162 atoms): 162 s on one H200.", "single points in r²SCAN, TASK, HSE06, HISS, DD-PBE0, DD-RSH-CAM, with the search for lower states, in our DFT code (162 atoms): 176 s on one H200.", "G₀W₀ on r²SCAN, in our DFT code (162 atoms): 39 s on one H200.", "effective masses by perturbation theory, in r²SCAN, TASK and HSE06, in our DFT code (162 atoms): 23 s on one H200.", "r²SCAN relaxations that test the cell's ageing, in our DFT code (161 atoms): 81 s on one H200."]}